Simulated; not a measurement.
{"material": "amorphous As₃₀Ge₂₀Sb₂₀Te₃₀", "nominal_atomic_percent": {"As": 30.0, "Ge": 20.0, "Sb": 20.0, "Te": 30.0}, "how_its_cells_were_made": "A learned potential (a NEP) cooled 6 melts of about 100 atoms (starting temperature 1200 K) at 0.7 K/ps, under 0.3 GPa, and another, PET-MAD, annealed them. VASP, in r²SCAN+rVV10 without spin, then relaxed each glass's atoms and volume at 0 K. The melts were cooled under a load, which was chosen to bring six trial glasses near their measured densities. So fast a quench leaves more disorder than a real glass has, and the composition may really crystallise or unmix.", "cell": "Number 1 of 6. One cell's values scatter about the glass's.", "atoms_in_the_cell": {"As": 30, "Ge": 20, "Sb": 20, "Te": 30}, "structure": {"method": "A learned potential's quench, last relaxed in r²SCAN+rVV10 by our DFT code.", "cubic_cell_side_angstrom": 14.461, "positions_angstrom": {"As": [[7.49, 13.9, 10.54], [8.51, 7.43, 7.46], [13.18, 4.91, 6.26], [6.05, 12.4, 3.4], [11.04, 10.4, 8.38], [2.01, 6.94, 13.92], [5.82, 4.43, 7.58], [6.34, 10.33, 12.5], [0.79, 8.35, 12.37], [0.01, 11.47, 1.66], [2.55, 10.08, 12.79], [13.6, 12.35, 13.99], [13.2, 2.82, 7.57], [1.48, 7.76, 1.73], [5.01, 7.26, 5.05], [7.45, 4.13, 5.8], [2.19, 10.84, 4.0], [12.23, 6.58, 7.82], [7.15, 4.6, 9.64], [13.08, 8.71, 13.53], [6.18, 2.67, 10.88], [0.48, 1.88, 5.96], [5.9, 11.11, 1.3], [6.15, 11.02, 5.42], [10.61, 5.47, 12.84], [9.42, 12.19, 13.03], [7.59, 11.99, 8.93], [3.2, 9.54, 2.16], [11.28, 0.43, 8.24], [14.43, 3.04, 3.77]], "Ge": [[13.63, 0.24, 0.58], [6.98, 9.04, 1.94], [11.2, 12.33, 0.25], [9.94, 12.63, 8.02], [6.08, 6.94, 7.23], [4.96, 4.52, 11.97], [2.17, 11.04, 0.56], [9.4, 3.92, 8.94], [12.69, 6.28, 13.98], [6.2, 5.29, 3.87], [6.72, 8.9, 4.37], [11.48, 0.33, 5.79], [13.84, 8.29, 7.02], [13.94, 9.11, 1.32], [6.38, 5.2, 0.42], [11.03, 5.02, 4.99], [9.39, 5.21, 6.86], [7.21, 9.83, 10.19], [8.7, 9.82, 13.1], [7.48, 12.66, 0.09]], "Sb": [[9.36, 8.47, 0.91], [2.07, 4.76, 3.7], [5.07, 7.33, 1.29], [8.14, 1.5, 5.42], [11.44, 3.94, 10.76], [0.71, 3.94, 9.24], [10.47, 3.36, 0.06], [1.08, 2.19, 11.58], [5.82, 13.58, 12.66], [3.68, 10.18, 6.09], [13.37, 6.01, 10.14], [3.48, 13.18, 3.51], [12.43, 8.27, 3.35], [3.77, 2.62, 6.69], [0.57, 11.46, 8.72], [4.67, 8.22, 12.93], [5.21, 13.64, 9.11], [8.83, 1.42, 8.26], [0.23, 0.08, 9.79], [6.94, 1.64, 13.7]], "Te": [[9.64, 12.91, 5.38], [1.36, 8.72, 8.65], [9.5, 1.57, 12.53], [12.32, 11.08, 10.59], [7.67, 0.32, 1.64], [8.29, 4.13, 1.8], [1.13, 1.3, 2.12], [11.21, 0.11, 1.63], [10.36, 10.77, 2.2], [13.93, 14.01, 5.37], [10.77, 2.46, 4.27], [4.46, 3.09, 3.84], [9.37, 8.51, 10.88], [2.57, 12.66, 6.95], [12.3, 13.85, 11.24], [12.72, 10.57, 6.37], [7.21, 5.87, 12.51], [5.2, 8.34, 9.29], [9.15, 8.34, 5.11], [0.44, 4.86, 13.82], [12.1, 5.8, 2.05], [13.08, 1.94, 13.05], [3.31, 5.51, 10.26], [0.42, 7.65, 4.73], [3.23, 13.43, 0.66], [2.33, 5.19, 6.46], [1.85, 12.56, 11.03], [4.2, 3.73, 14.38], [3.96, 1.82, 9.77], [5.69, 0.16, 6.48]]}}, "density": {"method": "The volume that VASP's r²SCAN+rVV10 gave after the learned potential's quench.", "known_error": "It was about 4% under the measured density in 32 chalcogenide glasses and films.", "g_per_cm3": 5.47}, "thermal_conductivity": {"method": "Calculated by the harmonic theory of Allen and Feldman, in r²SCAN+rVV10 without spin, by our plane-wave PAW DFT code. That relaxed the cell's atoms again at its volume, to 0.003 eV/Å, and found its force constants by perturbation theory, at 300 eV and Γ. They were interpolated to 4×4×4 wavevectors, with the long-ranged forces of the Born charges. A mode's diffusivity sums its couplings to the others by the heat flux, and we gave that sum's delta function a Gaussian's standard deviation of 0.37 meV, which is four spacings of the lower half of the modes. The modes have Bose–Einstein statistics, and the structure is frozen at every temperature. Anharmonicity, the long free paths of sound waves, any electrons' heat and a film's interfaces are left out.", "known_error": "It usually reads low, and it failed its check on changes. For about 35 chalcogenide glasses and films at room temperature, it gave a median of about 0.75 of the measured value, and 0.6 to 1.15 for eight in ten. Most bulk selenides read about 0.7, as did Ge₂Sb₂Te₅, the best-measured film, while one laboratory's films and two Te-rich glasses mostly read high. It followed the changes among bulk Ge–Ga–Se glasses, but among like tellurides it did worse than assuming none. Other temperatures are unchecked, and many such glasses soften or crystallise below 600 K.", "at_300_k_w_per_m_k": 0.144, "along_x_y_and_z_at_300_k_w_per_m_k": [0.145, 0.146, 0.142], "by_temperature_w_per_m_k": {"100 K": 0.133, "150 K": 0.14, "200 K": 0.142, "250 K": 0.144, "300 K": 0.144, "400 K": 0.145, "500 K": 0.145, "600 K": 0.146}}, "dielectric_response": {"method": "Perturbation theory in r²SCAN+rVV10 by our DFT code, on one shifted k-point, with the ions' part from the harmonic modes at Γ. One soft mode can dominate that part in a cell.", "known_error": "These weren't checked against measurements, and defect levels in a quenched cell's gap can inflate them. In 99 chalcogenide cells the electronic constant was a median 6% above that of a method in VASP, and the static one 9%. In this cell, the program warned that the k-points may be too few for this response.", "electronic_dielectric_constant": 19.5, "static_dielectric_constant": 36.1, "mean_born_charges_e": {"As": -0.49, "Ge": 1.57, "Sb": 1.8, "Te": -1.76}}, "run_times": ["r²SCAN+rVV10 relaxation, perturbation theory with a field and Allen–Feldman sums in our DFT code (100 atoms): 1,162 s on 16 vCPUs (AMD EPYC)."]}